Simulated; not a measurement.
{"series": "Zr on Mo in 2H-MoS₂", "what_changes": "the dopant's concentration, and with it the shape of its ordered array", "about": "These values are gathered from the members' own records, and the series may have further members that aren't given here. A pair of members is compared in the methods that have both. The methods disagree on it if two put it in opposite orders, each by more than any stated margin, and it's otherwise too close to tell if one is within that margin. Signs are counted likewise. A percentage is null where the mean size is within the margin. Agreement between methods doesn't show that they're right.", "quantities": [{"quantity": "free electrons for each dopant, with holes negative", "methods_and_checks": ["Plane-wave PAW calculations in VASP 6.6.1 (our patched build) of ordered supercells with the undoped lattice, on r²SCAN's structures (with rVV10 in a layered host), with no spin–orbit coupling. Our own script unfolds their bands onto the host's."], "members": [{"member": "2% of the Mo sites (3.7×10²⁰ cm⁻³)", "note": "In r²SCAN, TASK and LAK its carriers are neither clearly free nor clearly bound. In TASK the undoped host has a valley further into the gap than the edge that is followed."}, {"member": "4.17% of the Mo sites (7.7×10²⁰ cm⁻³)", "note": "In r²SCAN, TASK and LAK its carriers are neither clearly free nor clearly bound. In HSE06 a band edge isn't well defined. In TASK the undoped host has a valley further into the gap than the edge that is followed.", "HSE06": 0.0}, {"member": "12.5% of the Mo sites (2.3×10²¹ cm⁻³)", "note": "In HSE06 its carriers are neither clearly free nor clearly bound. In HSE06 a band edge isn't well defined. In TASK the undoped host has a valley further into the gap than the edge that is followed.", "r²SCAN": -2.0, "TASK": -2.0, "LAK": -2.0}]}, {"quantity": "the gap between the cell's own filled and empty bands, at the undoped lattice, in eV", "methods_and_checks": ["Plane-wave PAW calculations in VASP 6.6.1 (our patched build) of ordered supercells with the undoped lattice, on r²SCAN's structures (with rVV10 in a layered host), with no spin–orbit coupling. Our own script unfolds their bands onto the host's. It's over the k-points that were run, and counts the dopant's own bands. It's negative where they overlap, and isn't given where the carriers are clearly free or a band is partly filled."], "members": [{"member": "2% of the Mo sites (3.7×10²⁰ cm⁻³)", "note": "In r²SCAN, TASK and LAK its carriers are neither clearly free nor clearly bound. In TASK the undoped host has a valley further into the gap than the edge that is followed.", "r²SCAN": 0.167, "TASK": 0.195, "LAK": 0.175}, {"member": "4.17% of the Mo sites (7.7×10²⁰ cm⁻³)", "note": "In r²SCAN, TASK and LAK its carriers are neither clearly free nor clearly bound. In HSE06 a band edge isn't well defined. In TASK the undoped host has a valley further into the gap than the edge that is followed.", "HSE06": 0.333, "r²SCAN": 0.153, "TASK": 0.197, "LAK": 0.181}, {"member": "12.5% of the Mo sites (2.3×10²¹ cm⁻³)", "note": "In HSE06 its carriers are neither clearly free nor clearly bound. In HSE06 a band edge isn't well defined. In TASK the undoped host has a valley further into the gap than the edge that is followed.", "HSE06": 0.179}], "agreement": {"margin": 0.01, "all methods": {"on_each_member's_sign": {"agree": 2, "disagree": 0}, "on_each_pair's_order": {"agree": 0, "disagree": 0, "too_close_to_tell": 1}}, "TASK against r²SCAN": {"on_each_member's_sign": {"agree": 2, "disagree": 0}, "on_each_pair's_order": {"agree": 0, "disagree": 0, "too_close_to_tell": 1}, "mean_difference": 0.036, "mean_absolute_difference_as_percent_of_the_mean_size": 22.5, "mean_absolute_difference_in_changes_between_members_as_percent_of_their_mean_size": 114.3}, "LAK against r²SCAN": {"on_each_member's_sign": {"agree": 2, "disagree": 0}, "on_each_pair's_order": {"agree": 0, "disagree": 0, "too_close_to_tell": 1}, "mean_difference": 0.018, "mean_absolute_difference_as_percent_of_the_mean_size": 11.2, "mean_absolute_difference_in_changes_between_members_as_percent_of_their_mean_size": 142.9}}}, {"quantity": "the change in the gap between the host's band edges, at the undoped lattice, in eV", "methods_and_checks": ["Plane-wave PAW calculations in VASP 6.6.1 (our patched build) of ordered supercells with the undoped lattice, on r²SCAN's structures (with rVV10 in a layered host), with no spin–orbit coupling. Our own script unfolds their bands onto the host's. None of these functionals has the carriers' dynamical screening, which narrows a real doped crystal's gap, and only the hybrid has part of their exchange. The gap's narrowing by carriers missed our check: for Si in β-Ga₂O₃ and Zn in GaAs, HSE06 gave only about 12% of that inferred from measurements, and the meta-GGAs about 5%. It missed our check on the differences between one host's dopants. The array's shape matters. For 147 dopants in two shapes of cell, scaled to one concentration, r²SCAN's change of gap differed by a median of 0.012 eV (28% of it), and for one in ten by over 0.04 eV, or more than its own size. The edges are the host's own, at Γ and at 0.53 of the way from Γ to K, and each is the mean of any states that the dopant splits, at one k-point of the cell. Its own states, a split-off one or another valley may lie further into the gap."], "members": [{"member": "2% of the Mo sites (3.7×10²⁰ cm⁻³)", "note": "In r²SCAN, TASK and LAK its carriers are neither clearly free nor clearly bound. In TASK the undoped host has a valley further into the gap than the edge that is followed.", "r²SCAN": -0.061, "TASK": -0.077, "LAK": -0.067}, {"member": "4.17% of the Mo sites (7.7×10²⁰ cm⁻³)", "note": "In r²SCAN, TASK and LAK its carriers are neither clearly free nor clearly bound. In HSE06 a band edge isn't well defined. In TASK the undoped host has a valley further into the gap than the edge that is followed.", "r²SCAN": -0.08, "TASK": -0.103, "LAK": -0.088}, {"member": "12.5% of the Mo sites (2.3×10²¹ cm⁻³)", "note": "In HSE06 its carriers are neither clearly free nor clearly bound. In HSE06 a band edge isn't well defined. In TASK the undoped host has a valley further into the gap than the edge that is followed.", "r²SCAN": -0.206, "TASK": -0.262, "LAK": -0.22}], "agreement": {"margin": 0.01, "all methods": {"on_each_member's_sign": {"agree": 3, "disagree": 0}, "on_each_pair's_order": {"agree": 3, "disagree": 0}}, "TASK against r²SCAN": {"on_each_member's_sign": {"agree": 3, "disagree": 0}, "on_each_pair's_order": {"agree": 3, "disagree": 0}, "mean_difference": -0.0317, "mean_absolute_difference_as_percent_of_the_mean_size": 27.4, "mean_absolute_difference_in_changes_between_members_as_percent_of_their_mean_size": 27.6}, "LAK against r²SCAN": {"on_each_member's_sign": {"agree": 3, "disagree": 0}, "on_each_pair's_order": {"agree": 3, "disagree": 0}, "mean_difference": -0.00933, "mean_absolute_difference_as_percent_of_the_mean_size": 8.1, "mean_absolute_difference_in_changes_between_members_as_percent_of_their_mean_size": 5.5}}}, {"quantity": "the change in the gap once the lattice is free, in eV", "methods_and_checks": ["Plane-wave PAW calculations in VASP 6.6.1 (our patched build) of ordered supercells with the undoped lattice, on r²SCAN's structures (with rVV10 in a layered host), with no spin–orbit coupling. Our own script unfolds their bands onto the host's. None of these functionals has the carriers' dynamical screening, which narrows a real doped crystal's gap, and only the hybrid has part of their exchange. The gap's narrowing by carriers missed our check: for Si in β-Ga₂O₃ and Zn in GaAs, HSE06 gave only about 12% of that inferred from measurements, and the meta-GGAs about 5%. It missed our check on the differences between one host's dopants. The array's shape matters. For 147 dopants in two shapes of cell, scaled to one concentration, r²SCAN's change of gap differed by a median of 0.012 eV (28% of it), and for one in ten by over 0.04 eV, or more than its own size. The edges are the host's own, at Γ and at 0.53 of the way from Γ to K, and each is the mean of any states that the dopant splits, at one k-point of the cell. Its own states, a split-off one or another valley may lie further into the gap. To that is added the undoped host's change of gap, in r²SCAN+rVV10, under the strain that would free the doped cell."], "members": [{"member": "2% of the Mo sites (3.7×10²⁰ cm⁻³)", "note": "In r²SCAN, TASK and LAK its carriers are neither clearly free nor clearly bound. In TASK the undoped host has a valley further into the gap than the edge that is followed.", "r²SCAN": -0.102, "TASK": -0.118, "LAK": -0.108}, {"member": "4.17% of the Mo sites (7.7×10²⁰ cm⁻³)", "note": "In r²SCAN, TASK and LAK its carriers are neither clearly free nor clearly bound. In HSE06 a band edge isn't well defined. In TASK the undoped host has a valley further into the gap than the edge that is followed.", "r²SCAN": -0.148, "TASK": -0.172, "LAK": -0.156}, {"member": "12.5% of the Mo sites (2.3×10²¹ cm⁻³)", "note": "In HSE06 its carriers are neither clearly free nor clearly bound. In HSE06 a band edge isn't well defined. In TASK the undoped host has a valley further into the gap than the edge that is followed.", "r²SCAN": -0.325, "TASK": -0.382, "LAK": -0.34}], "agreement": {"margin": 0.01, "all methods": {"on_each_member's_sign": {"agree": 3, "disagree": 0}, "on_each_pair's_order": {"agree": 3, "disagree": 0}}, "TASK against r²SCAN": {"on_each_member's_sign": {"agree": 3, "disagree": 0}, "on_each_pair's_order": {"agree": 3, "disagree": 0}, "mean_difference": -0.0323, "mean_absolute_difference_as_percent_of_the_mean_size": 16.9, "mean_absolute_difference_in_changes_between_members_as_percent_of_their_mean_size": 18.4}, "LAK against r²SCAN": {"on_each_member's_sign": {"agree": 3, "disagree": 0}, "on_each_pair's_order": {"agree": 3, "disagree": 0}, "mean_difference": -0.00967, "mean_absolute_difference_as_percent_of_the_mean_size": 5.0, "mean_absolute_difference_in_changes_between_members_as_percent_of_their_mean_size": 4.0}}}, {"quantity": "the lattice's mean linear strain over the dopants' density, in Å³", "methods_and_checks": ["r²SCAN+rVV10 in VASP 6.6.1 (our patched build): the stress of an ordered supercell, relaxed at the undoped lattice, over the host's stiffness. Against measured lattices, for 17 dopants in Si, Ge, diamond, GaAs, GaSb and two oxides, the median error in the strain over the dopants' density was 0.25 Å³, or 9%, with every sign right, which passed our check. In those oxides, Nb's in SrTiO₃ was 1% too large, and Sn's in In₂O₃ 37% too small. It has no layered host."], "members": [{"member": "2% of the Mo sites (3.7×10²⁰ cm⁻³)", "note": "In r²SCAN, TASK and LAK its carriers are neither clearly free nor clearly bound. In TASK the undoped host has a valley further into the gap than the edge that is followed.", "r²SCAN+rVV10": 0.52}, {"member": "4.17% of the Mo sites (7.7×10²⁰ cm⁻³)", "note": "In r²SCAN, TASK and LAK its carriers are neither clearly free nor clearly bound. In HSE06 a band edge isn't well defined. In TASK the undoped host has a valley further into the gap than the edge that is followed.", "r²SCAN+rVV10": 1.68}, {"member": "12.5% of the Mo sites (2.3×10²¹ cm⁻³)", "note": "In HSE06 its carriers are neither clearly free nor clearly bound. In HSE06 a band edge isn't well defined. In TASK the undoped host has a valley further into the gap than the edge that is followed.", "r²SCAN+rVV10": 2.53}]}, {"quantity": "the strain across c over the dopants' density, in Å³", "methods_and_checks": ["r²SCAN+rVV10 in VASP 6.6.1 (our patched build): the stress of an ordered supercell, relaxed at the undoped lattice, over the host's stiffness. Against measured lattices, for 17 dopants in Si, Ge, diamond, GaAs, GaSb and two oxides, the median error in the strain over the dopants' density was 0.25 Å³, or 9%, with every sign right, which passed our check. In those oxides, Nb's in SrTiO₃ was 1% too large, and Sn's in In₂O₃ 37% too small. It has no layered host."], "members": [{"member": "2% of the Mo sites (3.7×10²⁰ cm⁻³)", "note": "In r²SCAN, TASK and LAK its carriers are neither clearly free nor clearly bound. In TASK the undoped host has a valley further into the gap than the edge that is followed.", "r²SCAN+rVV10": 9.62}, {"member": "4.17% of the Mo sites (7.7×10²⁰ cm⁻³)", "note": "In r²SCAN, TASK and LAK its carriers are neither clearly free nor clearly bound. In HSE06 a band edge isn't well defined. In TASK the undoped host has a valley further into the gap than the edge that is followed.", "r²SCAN+rVV10": 9.29}, {"member": "12.5% of the Mo sites (2.3×10²¹ cm⁻³)", "note": "In HSE06 its carriers are neither clearly free nor clearly bound. In HSE06 a band edge isn't well defined. In TASK the undoped host has a valley further into the gap than the edge that is followed.", "r²SCAN+rVV10": 7.41}]}, {"quantity": "the strain along c over the dopants' density, in Å³", "methods_and_checks": ["r²SCAN+rVV10 in VASP 6.6.1 (our patched build): the stress of an ordered supercell, relaxed at the undoped lattice, over the host's stiffness. Against measured lattices, for 17 dopants in Si, Ge, diamond, GaAs, GaSb and two oxides, the median error in the strain over the dopants' density was 0.25 Å³, or 9%, with every sign right, which passed our check. In those oxides, Nb's in SrTiO₃ was 1% too large, and Sn's in In₂O₃ 37% too small. It has no layered host."], "members": [{"member": "2% of the Mo sites (3.7×10²⁰ cm⁻³)", "note": "In r²SCAN, TASK and LAK its carriers are neither clearly free nor clearly bound. In TASK the undoped host has a valley further into the gap than the edge that is followed.", "r²SCAN+rVV10": -17.69}, {"member": "4.17% of the Mo sites (7.7×10²⁰ cm⁻³)", "note": "In r²SCAN, TASK and LAK its carriers are neither clearly free nor clearly bound. In HSE06 a band edge isn't well defined. In TASK the undoped host has a valley further into the gap than the edge that is followed.", "r²SCAN+rVV10": -13.52}, {"member": "12.5% of the Mo sites (2.3×10²¹ cm⁻³)", "note": "In HSE06 its carriers are neither clearly free nor clearly bound. In HSE06 a band edge isn't well defined. In TASK the undoped host has a valley further into the gap than the edge that is followed.", "r²SCAN+rVV10": -7.24}]}]}